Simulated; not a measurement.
{"material": "amorphous SiO₂/largely crystalline HfO₂ with an oxide layer of 75% Ba and 25% Cs", "family": "dipole layers between amorphous silica and largely crystalline hafnia", "design": {"dopant": "Ba", "codopant": "Cs", "share": 25}, "added_cations_1e14_per_cm2": {"Ba": 5.44, "Cs": 1.81}, "method": "Learned potentials made this structure. NEP89 quenched the two films, and PET-MAD relaxed them, and then, with every mass set to 25 u, melted the middle of the stack at 5000 K, held it at 3200 K for 4.5 ps, cooled it to 1400 K in 9 ps and then to 100 K, and relaxed it. r²SCAN at 500 eV (PAW, Γ point, dipole correction) then relaxed it for up to 12 steps, towards 0.12 eV/Å. Atoms tagged 0 stayed where the potentials put them, and those tagged 2 moved as one body. The undoped stacks' and crystalline oxides' values were calculated beforehand in the DFT code, with the same PAW files. A threshold shift is the vacuum step of a blank, which is the same stack with a layer of HfO₂, less this stack's.", "check_against_measurements": "This method missed its check: for six elements, differences between mean shifts were 0.32 V off, where 0.25 was allowed and predicting no change gives 0.44. That supports a large change's direction, and not its size. The other quantities are unchecked. No measured shift was compared for Ba. No measured shift was compared for Cs.", "limits": "There is no silicon channel, gate metal or fixed charge, and the layer was put at the interface by hand. The potentials have no explicit long-range electrostatics. PET-MAD's energies favour large dipoles more than r²SCAN's do, so it probably exaggerates differences between layers. The slab's free faces can set its gap. The melt's height is fixed by an assumed volume for each oxide, which the added thickness mostly repeats.", "note": "This is one small glass. Its step scatters from glass to glass by 0.6 to 1.2 V, depending on the layer, so only the mean of many is a prediction. A state's shares are as the DFT code divides it among the atoms, and another division would give other shares.", "zero_of_the_shifts": "The blank only adds HfO₂ to HfO₂, which should shift nothing, yet its vacuum step lies 0.26 ± 0.05 V from that of the stack with no layer, for an unknown cause. So the zero of these shifts is unsure by about that much, and those from the blank were mostly more negative than the measured ones.", "threshold_shift_of_all_cells_V": {"mean": -1.542, "standard_error": 0.089, "cells": 127, "mean_from_the_stack_with_no_layer": -1.273}, "r2SCAN": {"vacuum_step_hafnia_less_silica_eV": -0.488, "slab_gap_eV": 3.811, "highest_filled_state_shares": {"O": 0.95, "Si": 0.0, "Hf": 0.04, "Ba": 0.01, "Cs": 0.0}, "lowest_empty_state_shares": {"O": 0.45, "Si": 0.0, "Hf": 0.54, "Ba": 0.01, "Cs": 0.0}, "threshold_shift_V": -1.187, "largest_force_left_eV_per_angstrom": 0.042, "dopants": {"Ba": {"effective_coordination_number": 4.81, "oxygen_bond_angstrom": 2.672, "share_of_its_oxygens_on_Si": 0.42, "share_of_its_oxygens_on_Hf": 0.58}, "Cs": {"effective_coordination_number": 6.46, "oxygen_bond_angstrom": 3.052, "share_of_its_oxygens_on_Si": 0.57, "share_of_its_oxygens_on_Hf": 0.43}}, "Si_O_Si_bridges": 43, "oxygens_on_one_Si": 9, "O_O_bonds": 0}, "structure_from_the_learned_potentials": {"cell_angstrom": [10.5, 10.5, 30.0], "elements": "O O O Si O O O Si Si Si O O O O Si O O O O O O O O O O Si Si O O O Si Si O Si O O Si O O O Si Si Si O Si O O Si O O O O O O O O Si O Si O O Si Si O Si O Si Si O Si O O O Hf O O Hf O O Hf O O O Hf O O Hf Hf Hf O O Hf Hf O O O Hf Hf O O O O O O O Hf O Hf Hf Hf O O O O O O O Hf O O Hf O O Hf O Hf O O O Hf Hf O Hf O O O O O O O O Hf Hf O O Ba O O O O Cs Ba O Ba O Cs Ba Ba Ba", "tags": "100111011010110110000010100110101110001000001010011100100010110000110111221221111112122221112211212222122111121212221111221121111111212112222121111111111111111", "positions_angstrom": [[3.964, 3.192, 13.321], [8.244, 7.063, 5.159], [1.873, 1.411, 6.978], [3.174, 4.016, 12.246], [5.797, 3.044, 10.003], [2.364, 6.292, 10.169], [1.326, 9.439, 7.247], [6.649, 5.95, 10.581], [9.784, 2.732, 9.604], [7.905, 9.722, 8.454], [9.854, 6.823, 14.759], [9.821, 8.393, 6.437], [5.062, 6.092, 10.29], [9.716, 4.338, 13.812], [4.308, 3.884, 6.368], [0.303, 2.29, 10.706], [9.18, 4.904, 16.524], [9.495, 9.501, 8.784], [7.973, 9.884, 5.244], [5.726, 4.216, 5.644], [7.394, 2.097, 5.511], [3.8, 10.243, 7.472], [1.058, 4.632, 15.284], [7.485, 3.846, 7.561], [7.374, 5.984, 9.157], [7.238, 3.66, 5.948], [0.405, 1.994, 6.728], [0.768, 2.111, 14.276], [7.11, 7.285, 11.378], [1.698, 5.361, 7.714], [4.456, 9.129, 12.663], [2.68, 9.256, 8.095], [3.402, 3.782, 10.626], [2.409, 9.332, 11.21], [8.266, 2.307, 10.146], [7.784, 0.582, 7.574], [1.443, 4.853, 6.184], [3.001, 4.612, 5.673], [7.187, 4.644, 11.378], [8.394, 4.509, 5.169], [8.338, 4.94, 8.419], [3.43, 1.327, 7.368], [1.965, 6.646, 8.653], [0.536, 7.417, 8.71], [7.224, 8.95, 11.365], [4.382, 4.26, 7.971], [9.483, 4.361, 9.411], [0.031, 8.687, 7.84], [7.431, 8.528, 7.416], [2.43, 9.674, 9.648], [3.341, 10.269, 12.187], [5.911, 9.544, 12.123], [0.649, 3.451, 6.091], [0.347, 5.81, 5.38], [7.044, 2.181, 12.402], [4.195, 2.248, 6.28], [9.213, 5.822, 5.696], [9.158, 5.789, 7.322], [7.053, 2.982, 11.039], [9.852, 1.128, 5.847], [1.054, 8.86, 11.821], [0.741, 3.647, 13.924], [8.248, 0.815, 6.02], [3.086, 7.684, 8.035], [8.273, 8.459, 6.001], [10.147, 2.132, 8.123], [3.707, 6.47, 11.053], [4.346, 3.312, 9.364], [3.798, 1.894, 8.84], [9.986, 5.295, 15.179], [3.59, 5.643, 12.408], [3.712, 8.098, 11.396], [9.264, 1.121, 22.565], [5.341, 9.957, 23.266], [9.741, 10.107, 20.4], [4.067, 2.815, 24.463], [5.54, 6.278, 22.953], [10.153, 7.857, 18.918], [9.735, 8.0, 22.181], [4.33, 4.569, 20.287], [1.863, 6.926, 21.083], [9.766, 5.868, 20.964], [3.918, 8.254, 19.061], [2.96, 7.84, 24.21], [3.722, 1.313, 18.778], [1.172, 4.491, 22.77], [5.434, 2.745, 22.923], [7.894, 1.078, 24.101], [0.503, 6.487, 22.753], [4.075, 5.53, 18.557], [9.865, 9.75, 16.824], [9.57, 1.767, 20.052], [2.72, 4.494, 24.073], [3.521, 9.795, 24.658], [8.919, 3.719, 22.237], [7.53, 6.577, 21.933], [0.102, 2.689, 23.03], [0.348, 9.732, 18.456], [6.139, 8.226, 23.755], [6.989, 6.065, 24.45], [3.926, 4.398, 22.428], [6.454, 4.463, 22.546], [5.334, 8.283, 17.028], [8.854, 9.599, 24.064], [1.266, 8.435, 23.3], [4.207, 9.87, 17.565], [0.731, 2.24, 21.067], [6.738, 10.061, 20.383], [7.958, 4.823, 20.814], [8.115, 7.699, 23.625], [7.125, 8.428, 19.27], [9.263, 2.748, 24.583], [2.625, 3.543, 19.897], [1.589, 2.824, 24.635], [1.69, 6.249, 24.514], [1.244, 0.832, 23.095], [6.313, 4.081, 19.556], [8.758, 7.699, 20.367], [6.45, 5.893, 17.091], [5.156, 6.36, 20.816], [10.351, 9.928, 22.502], [3.994, 7.868, 22.552], [4.959, 9.74, 21.12], [5.787, 2.05, 18.867], [6.278, 0.135, 24.841], [5.529, 6.989, 18.614], [2.07, 10.153, 20.605], [8.972, 3.64, 19.341], [7.87, 6.094, 19.206], [3.125, 8.465, 20.802], [2.861, 1.627, 20.559], [4.068, 0.594, 16.042], [8.026, 4.391, 23.948], [7.657, 9.085, 21.79], [6.557, 1.016, 22.536], [7.466, 1.452, 19.942], [2.138, 9.741, 17.601], [6.788, 2.83, 24.431], [9.419, 6.124, 23.961], [3.944, 1.018, 22.587], [4.145, 6.106, 24.472], [7.616, 4.493, 17.777], [2.819, 1.214, 24.234], [4.845, 2.507, 20.783], [1.572, 4.127, 12.615], [5.642, 1.886, 14.536], [0.165, 1.325, 18.522], [7.116, 9.575, 9.85], [5.933, 0.111, 18.443], [6.53, 2.876, 17.191], [1.48, 9.116, 14.824], [8.082, 8.114, 16.538], [4.337, 8.481, 14.051], [9.616, 1.017, 12.411], [8.579, 9.194, 12.129], [4.057, 5.954, 15.369], [0.916, 5.429, 19.133], [1.912, 1.888, 16.673], [9.91, 6.881, 12.028]]}, "structure_after_r2SCAN": {"cell_angstrom": [10.5, 10.5, 30.0], "elements": "O O O Si O O O Si Si Si O O O O Si O O O O O O O O O O Si Si O O O Si Si O Si O O Si O O O Si Si Si O Si O O Si O O O O O O O O Si O Si O O Si Si O Si O Si Si O Si O O O Hf O O Hf O O Hf O O O Hf O O Hf Hf Hf O O Hf Hf O O O Hf Hf O O O O O O O Hf O Hf Hf Hf O O O O O O O Hf O O Hf O O Hf O Hf O O O Hf Hf O Hf O O O O O O O O Hf Hf O O Ba O O O O Cs Ba O Ba O Cs Ba Ba Ba", "tags": "100111011010110110000010100110101110001000001010011100100010110000110111221221111112122221112211212222122111121212221111221121111111212112222121111111111111111", "positions_angstrom": [[3.923, 3.244, 13.33], [8.244, 7.063, 5.159], [1.873, 1.411, 6.978], [3.169, 4.064, 12.23], [5.806, 3.037, 9.975], [2.368, 6.308, 10.167], [1.326, 9.439, 7.247], [6.645, 5.968, 10.568], [9.794, 2.746, 9.601], [7.905, 9.722, 8.454], [9.963, 6.973, 14.63], [9.821, 8.393, 6.437], [5.064, 6.112, 10.246], [9.706, 4.487, 13.709], [4.308, 3.884, 6.368], [0.319, 2.318, 10.698], [9.171, 5.118, 16.398], [9.495, 9.501, 8.784], [7.973, 9.884, 5.244], [5.726, 4.216, 5.644], [7.394, 2.097, 5.511], [3.8, 10.243, 7.472], [1.048, 4.715, 15.195], [7.485, 3.846, 7.561], [7.387, 5.996, 9.151], [7.238, 3.66, 5.948], [0.405, 1.994, 6.728], [0.703, 2.212, 14.178], [7.093, 7.299, 11.371], [1.698, 5.361, 7.714], [4.467, 9.169, 12.643], [2.68, 9.256, 8.095], [3.417, 3.804, 10.614], [2.435, 9.359, 11.188], [8.273, 2.333, 10.132], [7.784, 0.582, 7.574], [1.443, 4.853, 6.184], [3.001, 4.612, 5.673], [7.158, 4.651, 11.36], [8.394, 4.509, 5.169], [8.338, 4.94, 8.419], [3.43, 1.327, 7.368], [1.965, 6.646, 8.653], [0.536, 7.417, 8.71], [7.23, 8.957, 11.361], [4.382, 4.26, 7.971], [9.493, 4.373, 9.402], [0.031, 8.687, 7.84], [7.431, 8.528, 7.416], [2.43, 9.704, 9.63], [3.367, 10.309, 12.14], [5.936, 9.562, 12.134], [0.649, 3.451, 6.091], [0.347, 5.81, 5.38], [7.054, 2.183, 12.38], [4.195, 2.248, 6.28], [9.213, 5.822, 5.696], [9.158, 5.789, 7.322], [7.05, 2.991, 11.024], [9.852, 1.128, 5.847], [1.087, 8.868, 11.791], [0.707, 3.746, 13.83], [8.248, 0.815, 6.02], [3.086, 7.684, 8.035], [8.273, 8.459, 6.001], [10.147, 2.132, 8.123], [3.724, 6.502, 11.031], [4.348, 3.312, 9.363], [3.798, 1.894, 8.84], [10.012, 5.448, 15.072], [3.621, 5.681, 12.385], [3.738, 8.131, 11.351], [9.276, 1.446, 22.438], [5.352, 10.283, 23.139], [9.751, 10.432, 20.265], [4.079, 3.14, 24.336], [5.552, 6.604, 22.826], [10.15, 8.156, 18.772], [9.75, 8.331, 22.046], [4.33, 4.882, 20.162], [1.887, 7.232, 20.953], [9.776, 6.184, 20.838], [3.929, 8.542, 18.947], [2.972, 8.166, 24.083], [3.717, 1.603, 18.658], [1.184, 4.816, 22.643], [5.446, 3.07, 22.796], [7.906, 1.404, 23.974], [0.514, 6.813, 22.626], [4.082, 5.833, 18.434], [9.83, 10.047, 16.691], [9.575, 2.078, 19.918], [2.732, 4.819, 23.946], [3.533, 10.121, 24.531], [8.931, 4.039, 22.108], [7.55, 6.891, 21.81], [0.114, 3.014, 22.903], [0.316, 10.042, 18.322], [6.151, 8.552, 23.628], [7.0, 6.391, 24.324], [3.938, 4.724, 22.3], [6.466, 4.789, 22.419], [5.358, 8.562, 16.914], [8.866, 9.925, 23.936], [1.278, 8.761, 23.173], [4.208, 10.128, 17.464], [0.734, 2.554, 20.932], [6.749, 10.354, 20.238], [7.959, 5.14, 20.702], [8.127, 8.025, 23.498], [7.146, 8.726, 19.129], [9.275, 3.073, 24.456], [2.633, 3.852, 19.753], [1.601, 3.149, 24.508], [1.702, 6.575, 24.387], [1.256, 1.158, 22.968], [6.317, 4.378, 19.431], [8.77, 8.003, 20.246], [6.469, 6.162, 16.976], [5.188, 6.665, 20.68], [10.363, 10.254, 22.375], [4.005, 8.194, 22.425], [4.971, 10.058, 20.988], [5.776, 2.344, 18.769], [6.29, 0.46, 24.714], [5.552, 7.281, 18.497], [2.07, 10.467, 20.494], [8.977, 3.954, 19.22], [7.878, 6.389, 19.074], [3.134, 8.784, 20.684], [2.854, 1.938, 20.441], [4.052, 0.791, 15.893], [8.038, 4.717, 23.821], [7.663, 9.4, 21.659], [6.569, 1.342, 22.41], [7.47, 1.751, 19.801], [2.116, 10.027, 17.503], [6.8, 3.156, 24.304], [9.43, 6.45, 23.834], [3.956, 1.344, 22.46], [4.157, 6.432, 24.345], [7.613, 4.759, 17.683], [2.831, 1.54, 24.107], [4.839, 2.824, 20.654], [1.559, 4.223, 12.534], [5.724, 2.076, 14.585], [0.146, 1.64, 18.372], [7.109, 9.576, 9.841], [5.919, 0.411, 18.309], [6.501, 3.161, 17.079], [1.495, 9.367, 14.75], [8.144, 8.298, 16.446], [4.29, 8.5, 14.01], [9.601, 1.042, 12.406], [8.601, 9.204, 12.093], [4.056, 6.046, 15.376], [0.918, 5.727, 19.015], [1.956, 2.161, 16.572], [9.971, 6.898, 11.953]]}, "run_times": ["melt and quench of 2 cells with the learned potential PET-MAD, 64 runs (159 atoms): 1,975 to 6,452 s each on 4 vCPUs (AMD EPYC, Intel Xeon).", "r²SCAN relaxation, 127 runs (159 atoms): 155 to 1,009 s each on 16 vCPUs (AMD EPYC, Intel Xeon).", "HSE06 single point, 4 runs (159 atoms): 439 to 896 s each on 16 vCPUs (AMD EPYC, Intel Xeon).", "r²SCAN relaxation (159 atoms): 468 s on 16 vCPUs (AMD EPYC)."]}